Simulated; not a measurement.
{"formula": "FeRh2Se4", "space_group": "Cm", "property": "altermagnetism and spin splitting", "method": {"name": "r²SCAN", "program": "dft", "known_error": "Its classing of a given order agreed with a second analysis for all 137 antiferromagnets in our tests, so it is as sure as the calculated order and structure."}, "notes": ["The remaining notes are on the crystal's structure and ground state.", "Without a U, r²SCAN can turn an insulating sulfide or selenide with moments into a metal, as r²SCAN did GaV₄S₈ in our tests, though most such metals had no gap in HSE06 either.", "r²SCAN can give a metal moments that are too large, or that the real one lacks, and can choose the wrong order."], "caution": "The crystal's structure or ground state is in some doubt; see the notes after the results.", "values": {"is_altermagnet": false, "largest_spin_moment_within_a_sphere_μB": 3.07}, "structure": {"cell": {"a": 12.651, "b": 3.647, "c": 6.238, "beta": 116.89}, "sites": [["Fe", "2a", 0, 0, 0], ["Rh", "2a", 0.253, 0, 0.3219], ["Rh", "2a", 0.528, 0, 0.6151], ["Se", "2a", 0.1533, 0, 0.8626], ["Se", "2a", 0.3759, 0, 0.764], ["Se", "2a", 0.6255, 0, 0.3388], ["Se", "2a", 0.8975, 0, 0.3013]], "relaxed_in": "r²SCAN", "starting_structure": "a calculated one from the Alexandria database"}, "ground_state": {"method": "r²SCAN", "program": "dft", "energy_above_hull_meV_per_atom": 45, "magnetic_order": "antiferromagnetic"}, "notes_on_the_results": {"notes": ["In the calculated order, spins are opposed in all of the Fe–Fe pairs at 3.65 Å. The real crystal's pattern can be another.", "It isn't an altermagnet, since a translation takes one spin's atoms to the other's, which makes the two spins' bands the same at every k-point. None of the orders that were searched is one.", "The remaining notes are on the crystal's structure and ground state.", "In its magnetic order, a distortion shifts atoms by up to 0.02 Å, which is averaged out in the structure that is given."]}}